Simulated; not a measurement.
{"formula": "Nb2O5", "space_group": "C2/c", "property": "thermal expansion", "method": {"name": "the quasi-harmonic approximation to first order (Grüneisen's relation), by finite displacements in r²SCAN", "program": "The DFT code for the forces and stresses, with our own scripts for the phonons and their sums", "known_error": "In our test of r²SCAN on 31 insulators without moments, mostly simple and all bonded in three dimensions, the mean coefficient near 300 K was typically 9% from the measured one, and nine in ten were within 20%, while the seven whose axes were compared, all uniaxial, were typically 1 × 10⁻⁶/K off along an axis and 4 at worst, which a crystal that expands more may exceed."}, "notes": ["The phonons are frozen waves at 4 special wavevectors, in supercells of up to 28 atoms, with the crystal pulled and pushed by up to 0.8%.", "The modes and the stiffness are kept as at 0 K, so above 300 K a real crystal's coefficient usually rises further than these do.", "The full quasi-harmonic approximation, which lets the crystal soften as it swells and here, as a simplification, takes each frequency as a straight line in the strain, tends to overshoot in insulators.", "The listed modes are at the volume of 0 K, and their Grüneisen parameters are for pressure from all sides. A single mode's is less sure than a group's, above all at a low frequency.", "Left out are defects, melting and other changes of phase, and any anharmonicity beyond the modes' shift with strain.", "A mean coefficient is over the directions, and at one temperature unless a range is named. The bulk moduli are Reuss's bound. Those at 0 and 300 K are the static lattice's at those temperatures' volumes, so they have only the softening that comes from swelling. The modes are grouped by frequency, and their Grüneisen parameters are weighted by heat capacity. Those, the thermal pressures and any compliances are at the volume of 0 K with zero-point motion, and the mean coefficient is the thermal pressure over three times the modulus there.", "Wavevectors q are in the reciprocal axes of the conventional cell.", "The remaining notes are on the crystal's structure and ground state.", "In a wide-gap oxide of Ti, V, Nb, Ta, Mo or W, the gap in r²SCAN is typically 0 to 15% below the measured edge of absorption, by our tests."], "values": {"mean_linear_expansion_at_300_K_1e-6_per_K": 3.8, "expansion_by_axis_at_300_K_1e-6_per_K": {"a": 2.9, "b": 2.1, "c": 3.4}, "principal_expansions_at_300_K_1e-6_per_K": [-1.2, 2.1, 10.4], "mean_linear_expansion_by_temperature_1e-6_per_K": {"100 K": 0.9, "200 K": 2.7, "300 K": 3.8, "400 K": 4.3, "500 K": 4.6, "700 K": 4.9, "1000 K": 5.1, "1300 K": 5.2}, "mean_linear_expansion_from_300_to_1000_K_1e-6_per_K": 4.7, "fully_quasi_harmonic_expansion_at_300_K_1e-6_per_K": 3.8, "mean_gruneisen_parameter_at_300_K": 0.49, "mean_frequency_by_third_of_the_modes_cm-1": {"lowest": 174, "middle": 339, "highest": 638}, "gruneisen_parameter_by_third_of_the_modes": {"lowest": 0.2, "middle": 0.6, "highest": 0.8}, "part_of_mean_expansion_by_third_of_the_modes_1e-6_per_K": {"lowest": 0.7, "middle": 1.7, "highest": 1.3}, "thermal_pressure_at_300_K_MPa_per_K": 1.2, "zero_point_swelling_percent_of_volume": 0.48, "volume_at_300_K_Å3_per_atom": 12.15, "density_at_300_K_g_per_cm3": 5.19, "static_bulk_modulus_GPa": 111, "bulk_modulus_at_0_K_GPa": 110, "bulk_modulus_at_300_K_GPa": 109, "heat_capacity_at_constant_pressure_at_300_K_J_per_K_mol_atoms": 18.7, "specific_heat_at_300_K_J_per_g_K": 0.492, "calculated_wavevectors": [{"at": "q = (1, 0, 0)", "percent_of_zone": 25.0, "modes_as_cm-1_and_gruneisen_parameter": [[56, -0.2], [59, -1.6], [107, 0.1], [129, 0.4], [147, 0.6], [152, -0.2], [170, 0.46], [181, 0.44], [187, -0.42], [216, -1.41], [217, -0.78], [223, -0.12], [226, 0.83], [242, -0.36], [244, 1.3], [261, 1.09], [290, 0.45], [296, 0.93], [299, 0.61], [318, -0.07], [351, 0.31], [362, 0.78], [366, 0.53], [370, 0.6], [399, 0.33], [404, 0.81], [420, 1.12], [423, 0.99], [426, 0.95], [434, 0.94], [462, 1.09], [468, 0.76], [493, 0.73], [568, 1.22], [570, 0.98], [613, 0.81], [707, 0.72], [720, 0.07], [762, 0.37], [895, 0.22], [910, 0.22], [927, 0.33]]}, {"at": "q = (1, 0, 1/2)", "percent_of_zone": 25.0, "modes_as_cm-1_and_gruneisen_parameter": [[104, 1.1], [104, 1.1], [152, 0.9], [152, 0.9], [170, -0.36], [170, -0.36], [189, 0.66], [189, 0.66], [204, -0.03], [204, -0.03], [213, 1.1], [213, 1.1], [230, 0.39], [230, 0.39], [251, 0.63], [251, 0.63], [272, 1.01], [272, 1.01], [324, 0.5], [324, 0.5], [340, 0.11], [340, 0.11], [371, 0.26], [371, 0.26], [388, 0.61], [388, 0.61], [416, 0.99], [416, 0.99], [440, 0.98], [440, 0.98], [479, 0.95], [479, 0.95], [519, 0.8], [519, 0.8], [601, 0.93], [601, 0.93], [649, 0.55], [649, 0.55], [882, 0.3], [882, 0.3], [934, 0.31], [934, 0.31]]}, {"at": "q = (1/2, 1/2, 0)", "percent_of_zone": 25.0, "modes_as_cm-1_and_gruneisen_parameter": [[95, 0.7], [101, 1.2], [134, 0.5], [142, 1.1], [163, -0.4], [166, -0.1], [177, 0.11], [179, -0.43], [211, 0.8], [212, -0.76], [215, 0.49], [215, 0.34], [240, 0.97], [242, 0.99], [263, 1.11], [264, 0.54], [279, 0.99], [288, 0.77], [295, 0.58], [304, 0.15], [320, 0.4], [324, 0.79], [364, 0.31], [370, 0.42], [384, 0.51], [400, 0.21], [415, 1.28], [421, 1.01], [449, 1.06], [450, 1.12], [462, 0.82], [498, 0.68], [500, 0.88], [523, 0.93], [547, 1.18], [613, 0.67], [719, 0.42], [729, 0.03], [755, 0.38], [805, 0.42], [951, 0.26], [953, 0.33]]}, {"at": "q = (1/2, 1/2, 1/2)", "percent_of_zone": 25.0, "modes_as_cm-1_and_gruneisen_parameter": [[85, -0.6], [109, -0.8], [120, 0.0], [124, -0.1], [127, -0.8], [137, 1.1], [166, -0.6], [194, 0.41], [199, 0.1], [221, 1.1], [227, -0.07], [235, 0.38], [245, 0.35], [251, 1.21], [251, 0.42], [255, -0.46], [274, 0.56], [282, 0.79], [317, 1.14], [319, 0.15], [332, 0.13], [351, 1.18], [362, 0.52], [377, 0.41], [392, 0.43], [393, 0.66], [422, 0.54], [424, 1.11], [429, 0.64], [442, 1.17], [442, 1.1], [474, 0.95], [486, 0.95], [545, 1.18], [551, 0.92], [584, 0.92], [646, 0.54], [676, 0.51], [857, 0.29], [874, 0.25], [897, 0.29], [914, 0.24]]}]}, "measured": ["Measured: density 5.29 g/cm³ (B, X-ray).", "Measured on Nb2O5 (phase not stated): heat capacity 133.5 J/(mol K).", "Measured on Nb2O5 (phase not stated): heat capacity 132.1 J/(mol K) (298 K).", "Measured on Nb2O5 (phase not stated): heat capacity 132.1 J/(mol K), or 18.87 J/(K·mol of atoms) (298 K).", "Measured on Nb2O5 (P2/m): linear thermal expansion coefficient 3.73 10⁻⁶/K (powder, 295 to 1273 K, high-temperature X-ray diffraction).", "Measured on Nb2O5 (phase not stated): linear thermal expansion coefficient 0.6 10⁻⁶/K (298 to 673 K).", "Measured on Nb2O5 (P2/m): linear thermal expansion coefficient 5.87 10⁻⁶/K (powder, along c, 295 to 1273 K, high-temperature X-ray diffraction).", "Measured on Nb2O5 (phase not stated): linear thermal expansion coefficient 2.6 10⁻⁶/K.", "Measured on Nb2O5 (phase not stated): linear thermal expansion coefficient 0 10⁻⁶/K (300 to 473 K).", "Measured on Nb2O5 (phase not stated): linear thermal expansion coefficient 5.8856 10⁻⁶/K (along c, 298 to 1073 K, from lattice parameter fit, monoclinic cell).", "Measured: volume 11.91 Å³/atom (diffraction)."], "structure": {"cell": {"a": 12.795, "b": 4.893, "c": 5.579, "beta": 104.56}, "sites": [["Nb", "8f", 0.1403, 0.2423, 0.251], ["O", "4e", 0, 0.1058, 0.25], ["O", "8f", 0.1099, 0.4453, 0.9733], ["O", "8f", 0.2055, 0.07, 0.6281]], "relaxed_in": "r²SCAN", "starting_structure": "a measured one from the Crystallography Open Database"}, "ground_state": {"method": "r²SCAN", "program": "dft", "energy_above_hull_meV_per_atom": 0, "magnetic_order": "none"}, "notes_on_the_results": {"notes": ["As a check, a set that samples the zone more coarsely (2 special wavevectors, in supercells of up to 28 atoms) gives a mean coefficient of 3.6 × 10⁻⁶/K and a mean Grüneisen parameter of 0.46. In one direction the two sets' coefficients differ by up to 0.8 × 10⁻⁶/K. Both sets were chosen from the lattice alone, since none of the learned potentials could guide the choice.", "In the coarser set of wavevectors, the Grüneisen parameters of the groups of modes differ by up to 0.10, and their mean frequencies by up to 2%.", "Modes with a negative Grüneisen parameter cancel 15% of what the rest adds to the mean coefficient. In the coarser set that share is 18%.", "In so low a symmetry the expansion's principal directions needn't be the cell's axes. That of the lowest coefficient lies at 36° to a, 90° to b and 39° to c, and that of the highest at 54° to a, 90° to b and 51° to c. At the rate that holds at 300 K, β changes by −0.64° for each 1000 K.", "In DFT the crystal has no imaginary mode at the wavevectors that were calculated for these numbers, at the volume that it has at rest. But in the learned potentials PET-OMAD, PET-MAD and PET-OMat, which relax the structure in place of DFT, the crystal has imaginary modes of 53i, 50i and 46i cm⁻¹ at rest or under a slight strain. None of the distortions that DFT tried, frozen in with nothing relaxed, lowers its energy noticeably. If it has a very soft mode after all, so few wavevectors miss what that adds.", "A separate calculation of its harmonic spectrum, by frozen waves, found no imaginary mode at its own wavevectors."]}, "run_times": {"this_property": ["The learned potential PET-OMAD, relaxation, and quasi-harmonic phonons in supercells (14-atom unit cell): 5.2 min on 4 vCPUs (AMD EPYC).", "The learned potential PET-MAD, relaxation, and quasi-harmonic phonons in supercells (14-atom unit cell): 6.0 min on 4 vCPUs (AMD EPYC).", "The learned potential PET-OMat, relaxation, and quasi-harmonic phonons in supercells (14-atom unit cell): 5.3 min on 4 vCPUs (AMD EPYC).", "The learned potential PET-MAD, search for soft phonons and shears in small supercells, with nothing relaxed (14-atom unit cell, 6 irreducible q-points): 54 s on 4 vCPUs (AMD EPYC).", "The learned potential PET-OMat, search for soft phonons and shears in small supercells, with nothing relaxed (14-atom unit cell, 6 irreducible q-points): 43 s on 4 vCPUs (AMD EPYC).", "r²SCAN single point, 519 runs: from 9 s (14 atoms, 240 k-points) to 21 s (28 atoms, 60 k-points) on 16 vCPUs (AMD EPYC), summing to 2.0 h.", "r²SCAN single point, 52 runs (14 atoms, 162 k-points): 7 to 16 s each on 4 vCPUs (AMD EPYC), summing to 11 min.", "Together these used 34 vCPU-hours."]}}